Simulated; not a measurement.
{"formula": "LaScAl4", "space_group": "R-3m", "property": "orbital make-up of the electronic states", "method": {"name": "r²SCAN, with Löwdin's projections of the states", "program": "our DFT code", "known_error": "In our tests on 61 crystals, our DFT code and VASP agreed within 0.05 eV on a centre and 1 point on a share nine times in ten, but another choice of orbitals often changes a share by 10 to 60% of itself, and typically moves a centre by 0.1 eV, or by 0.3 for an early metal's d and 0.7 for a metal's p."}, "notes": ["Our DFT code projects the states on free atoms' orbitals, made orthogonal by Löwdin's method, and our own script averages over energy, so counts and shares are approximate.", "A shell's centre is the mean energy of the middle 80% of its filled states, over all its element's atoms, and its marks are the means around their 10% and 90% points. Its count includes its share of the bonds, so a formally empty shell has one too.", "Energies are from the Fermi level, and states are counted down to −12 eV, or −17 for La 5d, Sc 3d and Al 3p. A shell may have gaps between its marks, so its centre is a mean and needn't be a level. Weight in a distant band can pull a mark far out, and the centre too.", "Densities of states are of both spins, and are converged to about 5%, except beside narrow peaks and in dips. Those at the Fermi level are averaged over about 0.1 eV, so beside a steep edge they take in its tail.", "The rest of the states lies in shells that aren't named, such as most elements' outer s, or in no orbital, as between the atoms. Most metals' empty p shells aren't projected on, so their neighbours' counts and shares take in part of that weight.", "The d shells of La and Sc are wide enough to take in part of the neighbours' states, so their weight in the filled states and at the Fermi level can be too high.", "The f shell of La is empty in the free atom, so its count is mixed in from other states, and its weight in the filled states and at the Fermi level depends much on the projection."], "values": {"filled_shells": {"La 5d": {"electrons_per_atom": 2.6, "centre_eV": -2.08, "lower_mark_eV": -5.5, "upper_mark_eV": -0.3}, "La 4f": {"electrons_per_atom": 0.2, "centre_eV": -1.38, "lower_mark_eV": -3.9, "upper_mark_eV": -0.2}, "Sc 3d": {"electrons_per_atom": 1.8, "centre_eV": -1.38, "lower_mark_eV": -4.4, "upper_mark_eV": -0.1}, "Al 3p": {"electrons_per_atom": 2.2, "centre_eV": -3.1, "lower_mark_eV": -7.3, "upper_mark_eV": -0.6}}, "states_at_the_fermi_level_per_eV_per_atom": 0.66, "mean_states_per_eV_per_atom_in_ranges_from_the_fermi_level": {"−1.5 to 0 eV": 0.53, "−0.3 to 0 eV": 0.66, "0 to 0.3 eV": 0.45, "0 to 1.5 eV": 0.64}, "shares_at_the_fermi_level_percent": {"Al 3p": 35, "Sc 3d": 31, "La 5d": 22, "La 4f": 2, "the rest": 10}, "states_at_the_fermi_level_per_eV_per_atom_of_its_element": {"La 5d": 0.89, "La 4f": 0.089, "Sc 3d": 1.22, "Al 3p": 0.35}}, "structure": {"cell": {"a": 5.547, "c": 27.554}, "sites": [["La", "6c", 0, 0, 0.0628], ["Sc", "6c", 0, 0, 0.4411], ["Al", "6c", 0, 0, 0.2487], ["Al", "9d", 0.5, 0, 0.5], ["Al", "9e", 0.5, 0, 0]], "relaxed_in": "r²SCAN", "starting_structure": "a calculated one, made by putting other elements into a structure from the Materials Project or the Crystallography Open Database and relaxing it with the learned potential PET-OMat"}, "ground_state": {"method": "r²SCAN", "program": "our DFT code", "energy_above_hull_meV_per_atom": 54, "magnetic_order": "none"}, "notes_on_the_results": {"notes": ["Within 1.5 eV of the Fermi level the density of states, per eV and atom and averaged over about 0.1 eV, is highest (0.84) at +1.30 eV. Within 1.5 eV of the Fermi level it is lowest (0.32) at +0.30 eV."]}, "run_times": {"this_property": ["Our DFT code, r²SCAN single point with density of states (12 atoms, 8×8×8 k-mesh, 14×14×14 k-mesh for the density of states): 24 s on 16 vCPUs (AMD EPYC)."]}}